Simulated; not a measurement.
{"formula": "Pd5AgAs2", "space_group": "Immm", "property": "optical response and colour of a metal", "method": {"name": "r²SCAN", "program": "dft", "known_error": "In our tests on 21 metals, its reflectance near 633 nm missed the measured one by 4 percentage points in the median, but by 19 to 28 in copper, TiN and AuAl₂, and in an earlier test by 38 in VN."}, "notes": ["The spectrum is that of independent particles, without local fields or spin–orbit coupling. The free electrons' damping isn't calculated, but taken as 0.1 eV. The transitions between bands are smeared by 0.1 eV, and their lifetimes, which would smooth peaks and dips, are left out.", "A reflectance is a flat surface's at normal incidence, and the colour is that of its mirror reflection in daylight. They and ε are means over polarisations. The film is free-standing and has that mean ε, and the sunlight is AM1.5G. The sphere is far smaller than the wavelength, and a value for a range is a mean over photon energy.", "The lowest plasmon is taken as the first energy at which ε₁ rises through zero with an ε₂ under 2, or under 5 if that zero is sharp."], "caution": "The crystal's structure or ground state is in some doubt; see the notes after the results.", "structure": {"cell": {"a": 3.74, "b": 6.003, "c": 11.81}, "sites": [["Pd", "2a", 0, 0, 0], ["Pd", "8l", 0, 0.2528, 0.3678], ["Ag", "2d", 0.5, 0, 0.5], ["As", "4i", 0, 0, 0.2061]], "relaxed_in": "r²SCAN", "starting_structure": "a calculated one from the Alexandria database"}, "values": {"unscreened_plasma_energy_of_free_electrons_eV": 4.18, "least_unscreened_plasma_energy_over_polarisations_eV": 3.66, "polarisation_of_plasmon_and_onset": "along a", "lowest_plasmon_eV": null, "interband_onset_eV": null, "reflectance_percent": {"450 nm": 46, "550 nm": 57, "633 nm": 63, "650 nm": 63}, "permittivity_at_633_nm": {"ε1": -8.8, "ε2": 16}, "interband_ε2": {"0.5 eV": 86, "0.75 eV": 70, "1 eV": 35, "1.25 eV": 25, "1.5 eV": 24, "2 eV": 15, "3 eV": 9.8, "5 eV": 6.4}, "plasmonic_quality_−ε1/ε2_at_633_nm": 0.55, "colour_CIELAB": {"L*": 80, "a*": 2, "b*": 11, "C*": 11}, "sunlight_absorbed_by_an_opaque_piece_percent": 37, "daylight_through_a_10_nm_film_percent": 33, "width_of_hyperbolic_range_eV": 0.0, "absorption_of_a_small_sphere_in_water_um2_per_um3": {"400 to 700 nm": 23, "700 to 1350 nm": 5.1}, "mean_interband_ε2_from_800_to_2500_nm": 45}, "ground_state": {"method": "r²SCAN", "program": "dft", "energy_above_hull_meV_per_atom": 60, "magnetic_order": "none"}, "notes_on_the_results": {"notes": ["The free electrons' plasma energy is 4.18 eV (4.7 along a, 3.7 along b and 4.1 along c). The plasmon is given for light polarised along a, where the crystal conducts best. That polarisation's ε₁ first rises through zero at 3.26 eV, but with an ε₂ of 8.1 that is too damped to count as a plasmon. That polarisation has no plasmon up to 24 eV.", "For light polarised along a, the ε₂ of the transitions between bands is already over 1 at 0.3 eV, the lowest energy that is looked at, so no onset is given.", "At 633 nm, depending on the polarisation, it reflects 67% along a, 58% along b and 65% along c, a contrast of 10 points by the unrounded values.", "The absorption of a small sphere of it in water has no strong, clear peak between 0.5 and 5 eV, but rises to 66 μm² per μm³ by 5 eV. The sphere's plasmon needs ε₁ near −3.5 and a small ε₂.", "From 3.83 eV to 5.18 eV, ε₁ is negative for one polarisation and positive for another, and that is the widest of several such stretches. But to count as hyperbolic it has to be larger in size than ε₂ in both, and no such range is 0.05 eV wide. Within that stretch it comes nearest at 4.18 eV, where ε is −0.56 + 6.7i along a, 0.62 + 7.6i along b and −0.57 + 6.6i along c.", "The remaining notes are on the crystal's structure and ground state.", "The crystal's relaxation moved far from the starting structure."]}, "run_times": {"this_property": ["r²SCAN single point with independent-particle optics (8 atoms, 480 k-points, 240-point k-mesh for the optics, 136 bands, k·p interpolation between the k-points): 1.9 min on 4 vCPUs (AMD EPYC)."]}}